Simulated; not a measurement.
{"formula": "CoTa2F12", "space_group": "P-1", "property": "band gap", "method": {"name": "HSE06, without phonons or spin–orbit coupling, but for the values that name the coupling", "program": "dft", "known_error": "In our tests on 44 magnetic insulators of 3d metals, HSE06 missed the measured gap, mostly an edge of absorption, by 0.7 eV on average, and was usually too wide."}, "notes": ["The least direct gap is taken within one spin.", "Excitations within a partly filled d shell can absorb light far below this gap.", "That is with the moments along c, and is only an estimate, since a magnet's band edges may be other states in the two methods.", "Coordinates of k are in the reciprocal axes of the conventional cell.", "The remaining notes are on the crystal's structure and ground state.", "r²SCAN+U+rVV10 can choose the wrong magnetic order, or give one to a crystal that really has none."], "caution": "The crystal's structure or ground state is in some doubt; see the notes after the results.", "values": {"band_gap_eV": 5.08, "gap_type": "indirect", "valence_top_at": "zone-boundary point k = (0, 0.5, 0.5)", "conduction_bottom_at": "zone-boundary point k = (0, 0, 0.5)", "least_direct_gap_eV": 5.16, "least_direct_gap_at": "zone-boundary point k = (0, 0.5, 0.5)", "band_gap_with_spin_orbit_eV": 5.07, "sizes_of_the_largest_moments_within_atomic_spheres_μB": {"Co": 2.66}}, "structure": {"cell": {"a": 4.928, "b": 5.356, "c": 8.701, "alpha": 74.64, "beta": 90.34, "gamma": 63.88}, "sites": [["Co", "1a", 0, 0, 0], ["Ta", "2i", 0.2627, 0.5161, 0.7289], ["F", "2i", 0.0299, 0.263, 0.4502], ["F", "2i", 0.0078, 0.7377, 0.8673], ["F", "2i", 0.0664, 0.2644, 0.8028], ["F", "2i", 0.4536, 0.7413, 0.0673], ["F", "2i", 0.4541, 0.7503, 0.7096], ["F", "2i", 0.463, 0.7359, 0.3708]], "relaxed_in": "r²SCAN+U+rVV10 (U = 2.3 eV on Co)", "starting_structure": "a guess, made by putting other elements into another crystal's structure, and relaxing or resizing it with learned potentials"}, "ground_state": {"method": "r²SCAN+U+rVV10", "program": "dft", "energy_above_hull_meV_per_atom": 0, "band_gap_eV": 3.97, "band_gap_with_spin_orbit_eV": 3.96, "magnetic_order": "ferromagnetic", "kind_of_order_is_decided_in_this_method": false}, "notes_on_the_results": {"notes": ["Both edges belong to the minority spin.", "The gap with spin–orbit coupling is HSE06's, less the 0.01 eV that the coupling takes from the gap in r²SCAN+U+rVV10 on this structure.", "The remaining notes are on the crystal's structure and ground state.", "The magnetic order is undecided, since the lowest states are too close to rank with confidence."]}, "run_times": {"this_property": ["HSE06 single point (15 atoms, 32 k-points, spin-polarised): 49 s on 16 vCPUs (AMD EPYC)."]}}